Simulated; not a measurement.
{"film": "amorphous In–Ga–Zn oxide (In:Ga:Zn = 2:1:3)", "defect": "an oxygen vacancy", "method": "Plane-wave PAW DFT in VASP 6.6.1, with the potentials In_d, Ga_d_GW, Zn, O and H, at 450 eV, in a periodic amorphous cell of about 72 metal atoms, made self-consistent at the one k-point (¼, ¼, ¼). Each run begins with a rough one in PBEsol, which in a charged cell gives a BRMIX warning, as it starts from neutral atoms. Every run is a single point at a structure that r²SCAN relaxed in our DFT code, in a cell that a learned potential had quenched. A defect's structure is a minimum from a search about one site. It needn't be the lowest there, nor its charge the stable one. The cell has one defect for about 100 O, and a uniform background cancels any charge. Its O are matched to the perfect film's by the least movement, which also names any vacant site, and a distance from the defect is from the nearest of that site and its H. r²SCAN and LAK are meta-GGAs, and HSE06 is a screened hybrid. A shift is a core electron's binding energy, as XPS sees it, less its element's mean in the perfect cell. An initial-state shift has no hole, and is that of the depth of r²SCAN's 1s level, for the metals too. A shift with the hole comes from the cost in total energy of taking an electron from one atom's O 1s, In 3d, Ga 2p or Zn 2p shell and out of the cell, while the valence electrons relax, without spin, and the atoms and the other core electrons are held. That cost less the 1s level's depth is set against its mean over eight O, or two atoms of that metal, drawn at random from the perfect cell, and the difference is added to the initial-state shift. A defect's cell is aligned with the perfect one on the levels of the half of the atoms that lie furthest from the defect. The atoms described are any hydroxyl's O, the nearest metal to any H on metal and, where electrons are trapped, the nearby metal or pair of metals whose spheres gain most s electrons in r²SCAN. Beside an H, those must also match the metals that hold the electrons in our DFT code. If that leaves no O or no metal, the most changed one is added, which is that within 4 Å whose 1s level the defect moves most, up or down. In, Ga and Zn count as bonded to O within 2.65, 2.35 and 2.5 Å, and to H within 2.45, 2.2 and 2.25, and H to O within 1.3.", "film's_making": "The film is modelled by 7 cubic, periodic and stoichiometric cells of 162 atoms, with no surface and no hydrogen of their own. A learned potential cooled each from a melt, at 10 K/ps from 1,900 to 700 K, at no pressure. 3 more of this film's cells were dropped for beginning to crystallise. r²SCAN relaxed the cells to zero pressure, though a cube keeps a shear stress of about 1 GPa, and aged them: it put a vacancy (neutral, and +2) or a proton at each O, or a hydride beside each metal atom, relaxed, undid that and relaxed again, and kept any form that was over 0.04 eV lower with no O–O or metal–metal bond. A wider search can still find lower ones. A sputtered or ALD film isn't made so, and its structure may differ.", "known_errors": "An initial-state shift can have the wrong sign beside a defect: in our first 450 or so defects, r²SCAN's hole added 0.4 to 1.0 eV at a hydroxyl, and took 0.3 to 1.0 eV from a metal with trapped electrons, 0.2 ± 0.1 from a hydride's metal and 0.1 ± 0.2 from an O beside a vacancy. Beside a charged defect that was alone, with no free carriers, the shifts would be roughly 0.2 eV higher for each positive charge and lower for each negative one, which can be 100% of them, and that isn't added. The few drawn atoms leave the zero of the shifts with a hole unsure by about 0.04 eV, or 8% of a shift of 0.5 eV. In five defects' cells, a cutoff of 600 eV or four k-points moved r²SCAN's shifts by at most 0.01 eV, or 2% of their mean size. Between gases, such shifts were within about 5% of those of PySCF with all electrons, though each metal had only two or three gases. No larger cell was tried, and no second code has repeated a film.", "lab_check": "Against hydroxyls' measured O 1s shifts in eight crystalline hydroxides and oxyhydroxides, r²SCAN's were 14% (0.16 eV) off on average, mostly too small, which passes our bar of 25%. LAK's and HSE06's were 12% off. In amorphous InGaZnO₄, ZnGa₂O₄ and ZnAl₂O₄, seven separations of O 1s from a metal's line, less the same in that metal's own oxide, were 92% (0.23 eV) off in r²SCAN, which misses that bar, though the sources themselves scatter by 0.1 to 0.3 eV. The shifts of metal–metal bonds in GaSe and InSe had the right sign and were 33% too small, but are too few for a test. No shift at a vacancy or a hydride was checked.", "series": "XPS shifts: oxygen vacancies in amorphous In–Ga–Zn oxide (In:Ga:Zn = 2:1:3)", "cell": {"name": "cell 5, site 106", "atoms_with_no_defect": "In24 Ga12 Zn36 O90", "side_Å": 12.71, "film's_density_g/cm³": 6.06}, "charge": "+2", "metals_about_the_vacant_site_in_the_perfect_film": "In3Zn", "atoms_within_4_Å_of_the_defect_or_described_below,_by_their_numbers_in_this_cell,_xyz_in_Å": "the vacant site: 0.00 0.00 0.00; O 83: -0.61 -1.61 0.91; In 10: -1.67 -1.04 -0.78; In 11: 1.62 -1.53 0.90; O 105: 1.23 0.19 2.11; O 137: -1.86 1.04 -1.22; O 119: 0.66 0.46 -2.56; In 20: -0.69 0.73 2.49; Zn 38: 1.47 1.85 -1.52; O 134: -1.08 2.42 1.35; O 72: 2.65 -1.42 -0.98; O 132: 0.10 -2.58 -1.96; Zn 54: -1.19 2.89 -1.36; O 142: -2.57 -0.08 2.42; In 17: 1.55 -1.37 -2.90; O 117: 3.16 1.60 -0.56; O 110: 0.66 3.51 -0.83; O 141: -2.30 -1.18 -2.78; Ga 26: -0.74 -3.42 1.58; O 74: 3.63 -0.33 1.32; In 1: -1.21 0.58 -3.64; O 102: -3.80 -0.79 -0.26; Zn 68: 3.18 1.75 1.42; O 156: 0.93 -3.78 0.70", "about_this_form": ["The film doesn't go back once this defect is undone, so its changes include a lasting rearrangement."], "atoms": [{"line": "O 1s of atom 83", "is": "the most changed O within 4 Å", "neighbours_(and_how_many_O_each_metal_has)": "Ga at 1.93 Å (4 O), In at 2.08 Å (5 O), In at 2.23 Å (6 O)", "from_the_defect_Å": 1.95, "in_the_perfect_film": "Ga at 1.88 Å (5 O), In at 2.19 Å (6 O), In at 2.22 Å (6 O), In at 2.29 Å (6 O)", "moved_from_there_Å": 1.4, "initial-state_shift_in_r²SCAN_eV": 0.55, "of_which_the_change_from_the_perfect_film_eV": 0.61, "shift_with_the_hole_eV": {"r²SCAN": 0.28, "LAK": 0.32, "HSE06": 0.36}}, {"line": "In 3d of atom 17", "is": "the most changed metal within 4 Å", "neighbours": "O at 2.07, 2.11, 2.12, 2.22 and 2.52 Å; nearest metal Zn at 3.02 Å", "from_the_defect_Å": 3.57, "in_the_perfect_film": "O at 2.07, 2.18, 2.18, 2.19 and 2.25 Å; nearest metal Zn at 3.15 Å", "moved_from_there_Å": 0.41, "initial-state_shift_in_r²SCAN_eV": 0.57, "of_which_the_change_from_the_perfect_film_eV": 0.32, "shift_with_the_hole_eV": {"r²SCAN": 0.42, "LAK": 0.47, "HSE06": 0.48}}], "other_atoms_within_4_Å": {"columns": "the atom (and its neighbours), its distance from the defect in Å, its initial-state shift in r²SCAN, and the change in that from the perfect film, in eV", "rows": ["In 10 (5 O, was 4 O) 2.11 0.83 0.09", "In 11 (6 O) 2.41 0.41 0.25", "O 105 (In3, was In3Zn) 2.45 -0.33 -0.05", "O 137 (In2Zn2) 2.46 -0.17 0.00", "O 119 (In2Zn) 2.68 0.22 0.03", "In 20 (4 O, was 6 O) 2.69 -0.20 0.06", "Zn 38 (4 O) 2.81 0.17 -0.13", "O 134 (In3) 2.97 -0.19 0.45", "O 72 (In2GaZn) 3.16 0.65 0.32", "O 132 (In2Zn2, was InZn2) 3.24 0.19 0.60", "Zn 54 (4 O) 3.41 -0.01 -0.20", "O 142 (InGaZn) 3.53 -0.19 -0.06", "O 117 (GaZn3) 3.59 0.18 -0.33", "O 110 (InZn3) 3.66 0.35 -0.10", "O 141 (In2Zn2) 3.80 0.19 -0.38", "Ga 26 (4 O, was 5 O) 3.84 0.09 0.04", "O 74 (In3GaZn, was In2Ga) 3.88 -0.47 0.27", "In 1 (7 O, was 6 O) 3.88 -0.11 0.12", "O 102 (In2GaZn) 3.89 0.56 -0.13", "Zn 68 (4 O) 3.89 -0.31 0.10", "O 156 (InGaZn2) 3.95 0.34 0.10"]}, "initial-state_shifts_in_r²SCAN_of_the_cell's_89_O": {"mean_change_from_the_perfect_film_of_the_14_within_4_Å_eV": 0.09, "greatest_eV": {"here": 0.69, "at_the_same_sites_in_the_perfect_film": 0.69}, "number_over_+0.8_eV": {"here": 0, "at_the_same_sites_in_the_perfect_film": 0}}, "rough_addition_to_the_shifts_beside_the_defect_if_it_were_alone,_with_no_background_or_free_carriers,_as_a_point_charge_in_the_film's_calculated_static_permittivity_eV": 0.37, "mean_seconds_for_one_hole_on_16_vCPUs,_with_the_last_two_starting_from_r²SCAN's_orbitals": {"the start in PBEsol": 226, "r²SCAN": 358, "LAK": 457, "HSE06": 2261}, "run_times": ["r²SCAN ground state, with core levels and field gradients, in VASP, 2 runs (161 to 162 atoms): 600 to 747 s each on 16 vCPUs (AMD EPYC).", "single points with a core hole in r²SCAN, then LAK, then HSE06, in VASP, 2 runs (161 atoms): 2,922 to 3,685 s each on 16 vCPUs (AMD EPYC).", "LAK ground state, with core levels and field gradients, in VASP (161 atoms): 712 s on 16 vCPUs (AMD EPYC).", "HSE06 ground state, with core levels and field gradients, in VASP (161 atoms): 2,714 s on 16 vCPUs (AMD EPYC)."]}